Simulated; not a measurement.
{"property": "binding of a point defect to a dislocation", "host": "Si", "host_structure": "diamond-cubic", "dislocation": "Lomer edge dislocation", "burgers_vector": "1/2⟨110⟩, 3.85 Å long", "line": "⟨110⟩", "glide_plane": "{001}", "form": "5/7 ring (rings as seen along the line)", "defect": "interstitial Ar", "series": ["Interstitials at the Lomer edge dislocation in Si, by defect", "Interstitial Ar at the dislocations of Si, by dislocation", "Interstitial Ar at the Lomer edge dislocation in diamond-cubic elements, by host"], "definition": "The defect's energy in the perfect crystal less that at its best place found at the core, each over the same cell without it, so that a positive value means attraction. The defect is defined by the atoms added and removed, and may take any shape. The main value has the Fermi level at the middle of each method's own gap, and on each side the charge that HSE06 makes stable there, among those found. The cores' own bands keep their filling.", "cell": "A periodic cell of 560 atoms, 15.4 Å long along the line, has two straight dislocations of opposite sign. Each lies 19 Å from the nearest other, and the cell was strained to cancel its mean stress, except along the line. One dislocation takes the defect.", "method": "Plane-wave PAW DFT in our DFT code, at 0 K, with no vibrations or spin–orbit coupling. Every run has a cutoff of 330 eV (the middle of its fade, and below the program's default for many elements) and Gaussian smearing of 0.01 eV. r²SCAN relaxed the structures, at its own lattice. The values in HSE06 and a dielectric-dependent r²SCAN hybrid (8.5% exact exchange, which is 1/ε∞ in r²SCAN) are single points on those. Each supercell's energy follows our DFT code's search for lower electronic states, magnetic ones included. The reference is a perfect supercell of 576 atoms with the same length along the line. Forces are under 0.02 eV/Å, at the k-point (¼, ¼, ¼). Charged cells have Kumagai and Oba's correction, with r²SCAN's static permittivity (a mean of 11.7), and the two cells are aligned by the potential at the atoms farthest from the cores. A charge counts only where our own test finds its carriers bound to the defect, and not spread through the cell or along a core. A carrier that only a hybrid's own relaxation would trap is missed.", "search": "At the core the learned potential PET-MAD made 96 relaxations, from unlike hollows and other places and from random leaps. At each charge of the main search another learned potential relaxed 76 starts. DFT relaxed 6 structures: the lowest of those, and at other charges its own lowest. The perfect crystal was searched likewise, with 14 in DFT.", "known_errors": "This kind of calculation missed its small check against measurements. In Si, r²SCAN binds neutral O 44% and neutral B 90% more strongly than measured, and neutral Au 53% more weakly, though measurements average over sites. A weaker check of sites, mostly against images of nitride alloys, passed with 9 of 10: in eight cases in GaN, AlN and diamond (four from one experiment) r²SCAN puts the solute on the observed side of the core, as its size alone would, and in GaN it picks the dislocation that gathers more Al, but not the one that gathers more Mg. Binding energies in other hosts, and the charge levels, are unchecked. In 15 repeats, a cell with 1.8 times the atoms changed r²SCAN's binding by 0.025 eV (3%) on average, and by up to 0.08 eV (20%) for a charged dopant in GaAs. In 5, a longer line changed it by 0.016 eV (1%) on average. In 29 random cases, two searches from different seeds, one twice as wide and neither with exchanges of atoms, gave main values within 0.05 eV in 25. For a vacancy and an interstitial in SiC they differed by 0.6 and 0.7 eV (19 and 66%). In 6 cases the energy at some charge differed by over 0.1 eV, so the other charges and the levels are less sure. On 67 bindings in 14 semiconductors, r²SCAN in VASP differed by 0.024 eV (2%) on average, and at most by 0.18 eV (43%), for Cu in InP. That leaves out five in which VASP ended in another spin state, and those in which it gave no value. In 58 tests of r²SCAN, PBEsol and RPBE on small cells, these settings gave forces within 0.5% of those at 600 eV with the default cores.", "doubts": ["Some of these results are doubtful; see the notes after them."], "charge": {"at_the_core": 0, "in_the_perfect_crystal": 0}, "binding_energy_eV": {"r²SCAN": 3.9, "HSE06": 3.77, "dielectric-dependent r²SCAN hybrid": 3.93}, "agreement": "All find attraction. They span 0.16 eV, or 4% of their mean size.", "by_charge": {"+2": {"r²SCAN at the core": "leaves holes in a band", "r²SCAN in the perfect crystal": "4 Si at 2.40–2.95 Å, 0.0 μB, and metastable, as freeing carriers to a band gains 0.12 eV"}, "+1": {"r²SCAN at the core": "not calculated", "r²SCAN in the perfect crystal": "3 Si at 2.34–2.90 Å, 1.0 μB"}, "0": {"r²SCAN at the core": "13 Si at 2.84–3.33 Å, 0.0 μB", "r²SCAN in the perfect crystal": "10 Si at 2.55–2.83 Å, 0.0 μB", "binding_eV": {"r²SCAN": 3.9, "HSE06": 3.77}}, "−1": {"r²SCAN at the core": "not calculated", "r²SCAN in the perfect crystal": "5 Si at 2.55–3.11 Å, 1.0 μB"}, "−2": {"r²SCAN at the core": "leaves electrons in a band", "r²SCAN in the perfect crystal": "8 Si at 2.70–3.20 Å, 0.0 μB, and metastable, as freeing carriers to a band gains 0.11 eV"}}, "charge_levels": {"about": "Transitions between the charges that count, in eV above the perfect crystal's valence edge, so with no shallow, hydrogen-like ones. HSE06 has only the charges that r²SCAN makes stable, or nearly so, in or near its gap, at the core or in the crystal. The core's are given only within the window in which the clean core stays neutral, as judged by the clean array's bands and by opening a bond to trap two carriers.", "r²SCAN": {"crystal's_gap": 0.77, "in_the_perfect_crystal": {"+1/0": 0.21, "0/−1": 0.75}, "window": [0.21, 0.54], "at_the_core": "none found", "binding_eV_with_the_Fermi_level_at_the_window's_ends": [3.9, 3.9]}, "HSE06": {"crystal's_gap": 1.15, "in_the_perfect_crystal": {"+2/+1": 0.14, "+1/0": 0.29}, "window": [0.23, 0.93], "at_the_core": "none found", "binding_eV_with_the_Fermi_level_at_the_window's_ends": [3.71, 3.77]}}, "by_place": {"about": "r²SCAN's binding at each unlike place that it relaxed, with the charge 0 there and in the perfect crystal. ", "columns": ["x from the core's middle (Å)", "y", "the clean site's volume (% over the crystal's)", "nearest atoms", "binding (eV)"], "rows": [[0.0, -0.4, 8.1, "13 Si at 2.84–3.33 Å", 3.9], [0.0, -1.3, 9.2, "11 Si at 2.78–3.32 Å", 3.55], [-0.5, -0.9, 9.0, "9 Si at 2.88–3.30 Å", 3.36], [0.0, -0.2, 5.9, "8 Si at 2.88–3.53 Å", 2.92]]}, "structures_in_r²SCAN": {"about": "Of the main states. Atoms are given in Å from the guest, with z along the line, and at the core y normal to {001}. The crystal's nearest neighbours are 2.36 Å apart. An interstitial's clean site is the six nearest atoms of the clean cell. A Löwdin charge depends on its basis, and suits only a comparison of the two places.", "clean_core": {"period_ang": 3.85, "in_7.70_ang_of_line": {"rings_of_3_4_5_or_7_atoms": {"5": 4, "7": 4}, "atoms_without_their_four_usual_neighbours": {}}, "shortest_and_longest_bonds_ang": {"Si–Si": [2.27, 2.56]}, "least_and_greatest_bond_angle_deg": [96, 129]}, "at_the_core": {"ang_from_the_core's_middle": 0.4, "side": "level with its middle", "clean_site's_Voronoi_volume_percent_over_the_crystal's": 8.1, "electron's_potential_energy_at_the_clean_site_over_the_far_atoms'_eV": -0.17, "nearest_atoms": "13 Si at 2.84–3.33 Å", "host_atoms_that_moved_over_0.3_bonds": 0, "Lowdin_charge_e": 0.2, "moment_added_to_the_cell_muB": 0.0, "atoms": ["Ar 0.00 0.00 0.00", "Si -2.35 -1.60 0.00", "Si 2.35 -1.60 0.00", "Si 1.22 1.69 2.00", "Si -1.22 1.69 1.99", "Si 1.22 1.69 -2.00", "Si -1.22 1.69 -2.00", "Si 0.00 -2.91 0.00", "Si 2.66 -0.16 1.93", "Si 2.66 -0.16 -1.93", "Si -2.66 -0.16 1.93", "Si -2.66 -0.16 -1.93", "Si 1.69 2.87 0.00", "Si -1.69 2.87 0.00"]}, "in_the_perfect_crystal": {"nearest_atoms": "10 Si at 2.55–2.83 Å", "host_atoms_that_moved_over_0.3_bonds": 0, "Lowdin_charge_e": 0.3, "moment_added_to_the_cell_muB": 0.0, "relaxation_volume_from_the_cell's_pressure_ang3": 25.0, "atoms": ["Ar 0.00 0.00 0.00", "Si -2.40 -0.85 0.00", "Si 0.01 2.55 0.00", "Si 1.21 -0.85 2.07", "Si 1.21 -0.85 -2.07", "Si -2.30 1.63 0.00", "Si 1.16 1.63 1.99", "Si 1.16 1.63 -1.99", "Si -1.15 -1.64 1.99", "Si -1.15 -1.64 -1.99", "Si 2.31 -1.63 0.00"]}}, "notes_on_the_results": {"doubts": ["So whatever happens over about 5 Å from a core may owe more to the cell than to a lone dislocation."]}, "run_times": ["r²SCAN relaxation of the host alone in the dipole's cell, with a search for lower electronic states, in our DFT code (560 atoms): 302 s on 32 vCPUs (AMD EPYC).", "a search of a defect's sites and shapes, with the learned potential PET-MAD, 2 runs (560 to 576 atoms): 258 to 559 s each on 16 vCPUs (AMD EPYC).", "r²SCAN relaxation of the defect in the dipole's cell, with a search for lower electronic states, in our DFT code, 6 runs (561 atoms): 25 to 106 s each on one H100.", "relaxations with a learned potential, and not DFT, 8 runs (561 to 577 atoms): 4 to 17 s each on one shared H100.", "HSE06 single point of the defect in the dipole's cell, with a search for lower electronic states, in our DFT code (561 atoms): 43 s on one H100.", "HSE06 single point of the host alone in the dipole's cell, with a search for lower electronic states, in our DFT code (560 atoms): 49 s on one H100.", "r²SCAN relaxation of carriers that the clean core traps, in the dipole's cell, with a search for lower electronic states, in our DFT code, 2 runs (560 atoms): 529 to 591 s each on 32 vCPUs (AMD EPYC).", "dielectric-dependent r²SCAN hybrid single point of the defect in the dipole's cell, with a search for lower electronic states, in our DFT code (561 atoms): 57 s on one H100.", "dielectric-dependent r²SCAN hybrid single point of the host alone in the dipole's cell, with a search for lower electronic states, in our DFT code (560 atoms): 56 s on one H200.", "r²SCAN relaxation of the host alone in the perfect supercell, with a search for lower electronic states, in our DFT code (576 atoms): 321 s on 32 vCPUs (AMD EPYC).", "r²SCAN relaxation of the defect in the perfect supercell, with a search for lower electronic states, in our DFT code, 14 runs (577 atoms): 27 to 116 s each on one H100.", "HSE06 single point of the defect in the perfect supercell, with a search for lower electronic states, in our DFT code, 5 runs (577 atoms): 46 to 53 s each on one H100.", "HSE06 single point of the host alone in the perfect supercell, with a search for lower electronic states, in our DFT code (576 atoms): 47 s on one H100.", "dielectric-dependent r²SCAN hybrid single point of the defect in the perfect supercell, with a search for lower electronic states, in our DFT code (577 atoms): 67 s on one H100.", "dielectric-dependent r²SCAN hybrid single point of the host alone in the perfect supercell, with a search for lower electronic states, in our DFT code (576 atoms): 56 s on one H200."]}